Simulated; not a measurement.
{"formula": "MgFe3Al9", "space_group": "C2/m", "property": "plasma frequency and Fermi velocity", "method": {"name": "r²SCAN", "program": "The DFT code and BoltzTraP2 26.3.1", "known_error": "In our tests on 28 metals, its plasma frequencies missed the measured ones by 13% in the median and were mostly too high, most of all in the magnets Fe and FeSn, at 1.7 and 2.6 times the measured."}, "notes": ["BoltzTraP2 interpolated the bands from 2390 irreducible k-points. The sums over the Fermi surface are at 300 K, without spin–orbit coupling. The plasma frequency is Drude's, unscreened. All electrons are taken to have one mean free path λ, which isn't calculated. Correlations that make electrons heavier are left out.", "These are the figures of the magnetic order that is given, and can change much with that order.", "The remaining notes are on the crystal's structure and ground state.", "r²SCAN puts the magnetic metals Cr, Fe and Co too low in energy beside many of their compounds, so one that has been made can seem unstable, most of all where that element is among its competing phases.", "r²SCAN can give a metal moments that are too large, or that the real one lacks, and can choose the wrong order."], "structure": {"cell": {"a": 4.969, "b": 12.4, "c": 6.656, "beta": 110.87}, "sites": [["Mg", "2a", 0, 0, 0], ["Fe", "2d", 0, 0.5, 0.5], ["Fe", "4e", 0.25, 0.25, 0], ["Al", "2c", 0, 0, 0.5], ["Al", "8j", 0.0922, 0.3894, 0.2121], ["Al", "8j", 0.172, 0.1759, 0.3358]], "relaxed_in": "r²SCAN", "starting_structure": "a calculated one from the Alexandria database"}, "values": {"plasma_frequency_eV": 3.25, "rms_fermi_velocity_1e5_m_per_s": 3.94, "resistivity_times_mean_free_path_1e-16_ohm_m2": 22.0, "lowest_plasma_frequency_eV": 3.06, "highest_plasma_frequency_eV": 3.42, "resistivity_times_mean_free_path_along_best_axis_1e-16_ohm_m2": 20.0, "resistivity_times_mean_free_path_along_worst_axis_1e-16_ohm_m2": 24.0, "spin_polarisation_of_current_percent": 53}, "ground_state": {"method": "r²SCAN", "program": "dft", "energy_above_hull_meV_per_atom": 40, "magnetic_order": "ferromagnetic"}, "notes_on_the_results": {"notes": ["The plasma frequency is 3.42 eV at 7° from [10−1], 3.25 along b and 3.06 at 10° from [101], with a root mean square of 3.25.", "The resistivity times λ is 20.0 × 10⁻¹⁶ Ω m² along [10−1], 22.4 along b and 24.0 at 18° from [101], with a harmonic mean of 22.0.", "The mean plasma frequency is 2.85 eV for the majority spin and 1.57 eV for the minority spin, which add in squares. In these sums the two spins have 0.14 and 0.24 states per eV and atom, with root-mean-square velocities of 5.64 and 2.40 × 10⁵ m/s. With one relaxation time, the current's spin polarisation is 53%, in favour of the majority spin."]}, "run_times": {"this_property": ["r²SCAN single point with band energies, 11 runs (13 atoms, 450 k-points, spin-polarised): from 22 s (bands at 124 k-points) to 46 s (bands at 598 k-points) on 16 vCPUs, summing to 5.3 min.", "BoltzTraP2, band interpolation and Boltzmann transport, 4 runs (13 atoms, 11 bands): from 6 s (124 irreducible k-points) to 36 s (2,390 irreducible k-points) on 4 vCPUs (AMD EPYC), summing to 57 s.", "Together these used 89 vCPU-minutes."]}}